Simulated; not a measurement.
{"series": "Co adatoms at steps of Co", "what_changes": "the step", "about": "These values are gathered from the members' own records, and the series may have further members that aren't given here. A pair of members is compared in the methods that have both. The methods disagree on it if two put it in opposite orders, each by more than any stated margin, and it's otherwise too close to tell if one is within that margin. Signs are counted likewise. A percentage is null where the mean size is within the margin. Agreement between methods doesn't show that they're right.", "quantities": [{"quantity": "barrier for hopping along the step's foot, in eV", "methods_and_checks": ["Plane-wave PAW in the DFT code. Sites and paths were searched on a learned potential that was corrected to each member's first method, and were converged in every semilocal one, while any hybrid's values are single points. The steps lie only four to six rows apart, and wider terraces weren't tried. That, the slab's thinness and its k-mesh can each move a small value by a large part of itself. A barrier for hopping is the highest saddle on the lowest route that was found from the adatom's lowest site to a copy of it, less that site's energy. Against 5 measured barriers along steps, r²SCAN+rVV10's median error is 35% (0.27 eV), and against 10 measured Ehrlich–Schwoebel barriers it is 0.15 eV (120% of their mean size), with 0.68 eV the worst. PBEsol's are 39% and 136%, and RPBE's 30% and 98%. Always guessing the median measured value would err by 18% and 0.05 eV (44%), so both miss our marks. It was noticed afterwards that one measured descent probably counts from a trap at the step's brink. Counted so, r²SCAN+rVV10's median error falls to 0.10 eV (85%), which still misses. Real steps have kinks, at which descent can be easier."], "members": [{"member": "a B step (with a triangular microfacet) of Co(0001)", "RPBE": 0.331, "r²SCAN+rVV10": 0.291}, {"member": "a B step (with a triangular microfacet) of fcc Co(111)", "RPBE": 0.206, "r²SCAN+rVV10": 0.249}, {"member": "a close-packed step of fcc Co(100)", "RPBE": 0.347, "r²SCAN+rVV10": 0.347}, {"member": "an A step (with a square microfacet) of Co(0001)", "RPBE": 0.4, "r²SCAN+rVV10": 0.216}, {"member": "an A step (with a square microfacet) of fcc Co(111)", "RPBE": 0.309, "r²SCAN+rVV10": 0.279}], "agreement": {"margin": 0.02, "r²SCAN+rVV10 against RPBE": {"on_each_member's_sign": {"agree": 5, "disagree": 0}, "on_each_pair's_order": {"agree": 4, "disagree": 4, "too_close_to_tell": 2}, "mean_difference": -0.0422, "mean_absolute_difference_as_percent_of_the_mean_size": 18.6, "mean_absolute_difference_in_changes_between_members_as_percent_of_their_mean_size": 116.0}}}, {"quantity": "Ehrlich–Schwoebel barrier, by a hop, in eV", "methods_and_checks": ["Plane-wave PAW in the DFT code. Sites and paths were searched on a learned potential that was corrected to each member's first method, and were converged in every semilocal one, while any hybrid's values are single points. The steps lie only four to six rows apart, and wider terraces weren't tried. That, the slab's thinness and its k-mesh can each move a small value by a large part of itself. An Ehrlich–Schwoebel barrier is the descent's saddle less that of the terrace's hop. Against 5 measured barriers along steps, r²SCAN+rVV10's median error is 35% (0.27 eV), and against 10 measured Ehrlich–Schwoebel barriers it is 0.15 eV (120% of their mean size), with 0.68 eV the worst. PBEsol's are 39% and 136%, and RPBE's 30% and 98%. Always guessing the median measured value would err by 18% and 0.05 eV (44%), so both miss our marks. It was noticed afterwards that one measured descent probably counts from a trap at the step's brink. Counted so, r²SCAN+rVV10's median error falls to 0.10 eV (85%), which still misses. Real steps have kinks, at which descent can be easier."], "members": [{"member": "a B step (with a triangular microfacet) of Co(0001)", "RPBE": 0.685, "r²SCAN+rVV10": 0.843}, {"member": "a B step (with a triangular microfacet) of fcc Co(111)", "RPBE": 0.693, "r²SCAN+rVV10": 0.842}, {"member": "a close-packed step of fcc Co(100)", "RPBE": 0.412, "r²SCAN+rVV10": 0.289}, {"member": "an A step (with a square microfacet) of Co(0001)", "RPBE": 0.665, "r²SCAN+rVV10": 0.927}, {"member": "an A step (with a square microfacet) of fcc Co(111)", "RPBE": 0.714, "r²SCAN+rVV10": 0.973}], "agreement": {"margin": 0.02, "r²SCAN+rVV10 against RPBE": {"on_each_member's_sign": {"agree": 5, "disagree": 0}, "on_each_pair's_order": {"agree": 7, "disagree": 1, "too_close_to_tell": 2}, "mean_difference": 0.141, "mean_absolute_difference_as_percent_of_the_mean_size": 30.0, "mean_absolute_difference_in_changes_between_members_as_percent_of_their_mean_size": 139.2}}}, {"quantity": "Ehrlich–Schwoebel barrier, by exchange, in eV", "methods_and_checks": ["Plane-wave PAW in the DFT code. Sites and paths were searched on a learned potential that was corrected to each member's first method, and were converged in every semilocal one, while any hybrid's values are single points. The steps lie only four to six rows apart, and wider terraces weren't tried. That, the slab's thinness and its k-mesh can each move a small value by a large part of itself. An Ehrlich–Schwoebel barrier is the descent's saddle less that of the terrace's hop. Against 5 measured barriers along steps, r²SCAN+rVV10's median error is 35% (0.27 eV), and against 10 measured Ehrlich–Schwoebel barriers it is 0.15 eV (120% of their mean size), with 0.68 eV the worst. PBEsol's are 39% and 136%, and RPBE's 30% and 98%. Always guessing the median measured value would err by 18% and 0.05 eV (44%), so both miss our marks. It was noticed afterwards that one measured descent probably counts from a trap at the step's brink. Counted so, r²SCAN+rVV10's median error falls to 0.10 eV (85%), which still misses. Real steps have kinks, at which descent can be easier."], "members": [{"member": "a B step (with a triangular microfacet) of Co(0001)", "RPBE": 0.215, "r²SCAN+rVV10": 0.124}, {"member": "a B step (with a triangular microfacet) of fcc Co(111)", "RPBE": 0.188, "r²SCAN+rVV10": 0.244}, {"member": "a close-packed step of fcc Co(100)", "RPBE": 0.126, "r²SCAN+rVV10": 0.123}, {"member": "an A step (with a square microfacet) of Co(0001)", "RPBE": 0.359, "r²SCAN+rVV10": 0.423}, {"member": "an A step (with a square microfacet) of fcc Co(111)", "RPBE": 0.378, "r²SCAN+rVV10": 0.535}], "agreement": {"margin": 0.02, "r²SCAN+rVV10 against RPBE": {"on_each_member's_sign": {"agree": 5, "disagree": 0}, "on_each_pair's_order": {"agree": 7, "disagree": 1, "too_close_to_tell": 2}, "mean_difference": 0.0366, "mean_absolute_difference_as_percent_of_the_mean_size": 29.3, "mean_absolute_difference_in_changes_between_members_as_percent_of_their_mean_size": 83.4}}}, {"quantity": "energy at the step's foot, from the terrace, in eV", "methods_and_checks": ["Plane-wave PAW in the DFT code. Sites and paths were searched on a learned potential that was corrected to each member's first method, and were converged in every semilocal one, while any hybrid's values are single points. The steps lie only four to six rows apart, and wider terraces weren't tried. That, the slab's thinness and its k-mesh can each move a small value by a large part of itself. It is negative where the step's foot binds the adatom more strongly than the terrace does. It wasn't checked against measurements."], "members": [{"member": "a B step (with a triangular microfacet) of Co(0001)", "RPBE": -0.54, "r²SCAN+rVV10": -0.645}, {"member": "a B step (with a triangular microfacet) of fcc Co(111)", "RPBE": -0.435, "r²SCAN+rVV10": -0.627}, {"member": "a close-packed step of fcc Co(100)", "RPBE": -0.285, "r²SCAN+rVV10": -0.616}, {"member": "an A step (with a square microfacet) of Co(0001)", "RPBE": -0.675, "r²SCAN+rVV10": -0.585}, {"member": "an A step (with a square microfacet) of fcc Co(111)", "RPBE": -0.607, "r²SCAN+rVV10": -0.529}], "agreement": {"margin": 0.02, "r²SCAN+rVV10 against RPBE": {"on_each_member's_sign": {"agree": 5, "disagree": 0}, "on_each_pair's_order": {"agree": 2, "disagree": 6, "too_close_to_tell": 2}, "mean_difference": -0.092, "mean_absolute_difference_as_percent_of_the_mean_size": 31.3, "mean_absolute_difference_in_changes_between_members_as_percent_of_their_mean_size": 116.8}}}, {"quantity": "adsorption energy at the step's foot, in eV", "methods_and_checks": ["Plane-wave PAW in the DFT code. Sites and paths were searched on a learned potential that was corrected to each member's first method, and were converged in every semilocal one, while any hybrid's values are single points. The steps lie only four to six rows apart, and wider terraces weren't tried. That, the slab's thinness and its k-mesh can each move a small value by a large part of itself. An adsorption energy is from the clean slab and the free atom, and is negative where the atom binds. Against 26 measured adsorption energies of metal atoms, nearly all on metals, r²SCAN+rVV10's median error is 26% (0.53 eV; always guessing the measured median gives 15%), and it binds too strongly in 21. That misses our mark of 10%."], "members": [{"member": "a B step (with a triangular microfacet) of Co(0001)", "RPBE": -3.946, "r²SCAN+rVV10": -4.59}, {"member": "a B step (with a triangular microfacet) of fcc Co(111)", "RPBE": -3.89, "r²SCAN+rVV10": -4.702}, {"member": "a close-packed step of fcc Co(100)", "RPBE": -4.015, "r²SCAN+rVV10": -4.561}, {"member": "an A step (with a square microfacet) of Co(0001)", "RPBE": -4.066, "r²SCAN+rVV10": -4.56}, {"member": "an A step (with a square microfacet) of fcc Co(111)", "RPBE": -4.092, "r²SCAN+rVV10": -4.56}], "agreement": {"margin": 0.02, "r²SCAN+rVV10 against RPBE": {"on_each_member's_sign": {"agree": 5, "disagree": 0}, "on_each_pair's_order": {"agree": 0, "disagree": 7, "too_close_to_tell": 3}, "mean_difference": -0.593, "mean_absolute_difference_as_percent_of_the_mean_size": 14.8, "mean_absolute_difference_in_changes_between_members_as_percent_of_their_mean_size": 159.9}}}]}